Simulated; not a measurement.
{"formula": "RbNaCuBr4", "space_group": "P-1", "property": "relaxed structure and formation energy", "method": {"name": "r²SCAN+U+rVV10 (U = 3 eV on Cu)", "program": "dft", "known_error": "On oxides, oxysalts and halides of mono- and divalent Cu in our tests, each left out of the fit of its elements' energies, it missed measured formation enthalpies by 0.02 eV per atom on average. Its competing phases and elements may have used any of our builds. Put on one zero, their energies agreed within 0.13 meV per atom in nine of ten, but about one magnetic run in fifty ended in another state."}, "notes": ["A learned potential took the relaxation's first steps, and DFT finished it. No distortion of lower symmetry was looked for, except any that an order of spins or orbitals brings, so the crystal may be unstable against one.", "The hull is built from a list of measured and predicted phases of these elements, in the same method. Most of those were relaxed by a learned potential and then loosely by DFT, which in a few left the potential's cell as it was.", "The energies of the metals with a U, and of O₂, F₂ and Cl₂, each have a shift that is fitted to measured formation enthalpies.", "A label such as Br1 counts that element's sites, in the structure's order.", "The formation energy is relative to bcc Rb, bcc Na, Cu's fitted energy and solid Br₂.", "Our list of phases has no other structure of this formula, so none was compared.", "In our tests on five chlorides and bromides, the gap in r²SCAN with a U was up to 1.5 eV too narrow.", "r²SCAN+U+rVV10 can choose the wrong magnetic order, or give one to a crystal that really has none.", "With a U, an order of the d orbitals can distort a crystal far more than it really does."], "caution": "Some of these results are doubtful; see the notes after them.", "values": {"formation_energy_eV_per_atom": -1.235, "energy_above_hull_meV_per_atom": 48, "band_gap_eV": 0.91, "gap_is_direct": false, "least_direct_gap_eV": 0.99, "density_g_per_cm3": 3.81, "volume_Å3_per_atom": 30.63, "magnetic_order": "antiferromagnetic", "kind_of_order_is_decided_in_this_method": true, "net_moment_μB_per_formula_unit": 0.0, "dimensions_of_bonding": 3, "is_polar": false, "nearest_neighbours_Å": {"Cu–Br": 2.36, "Na–Br": 2.87, "Rb–Br": 3.44}, "neighbours": {"Rb": "10 Br at 3.44 to 4.10 Å and 2 Cu at 3.73 and 4.11 Å [1 more Br at 4.83 Å]", "Na": "6 Br at 2.87 to 3.09 Å [NaBr₆ octahedron, angles 78 to 106°]", "Cu": "4 Br at 2.36 to 2.41 Å [CuBr₄, with angles of 99 to 137°]", "Br1": "1 Cu at 2.41 Å, 2 Na at 2.87 and 3.09 Å and 2 Rb at 3.55 and 3.56 Å", "Br2": "1 Cu at 2.37 Å, 1 Na at 2.90 Å and 3 Rb (1 at 3.47, 1 at 3.52 and 1 at 4.05 Å)", "Br3": "1 Cu at 2.36 Å, 1 Na at 2.95 Å and 3 Rb (1 at 3.52, 1 at 3.74 and 1 at 4.09 Å)", "Br4": "1 Cu at 2.39 Å, 2 Na at 2.88 and 3.02 Å and 2 Rb at 3.44 and 4.10 Å"}, "shortest_distances_of_other_pairs_Å": {"Na–Cu": 3.26}, "lowest_mixture_of_other_formulas": [{"formula": "RbCuBr3", "space_group": "C222_1", "share_of_atoms": 0.714, "formation_energy_eV_per_atom": -1.076, "structure_is_by_analogy": true}, {"formula": "NaBr", "space_group": "Fm-3m", "share_of_atoms": 0.286, "formation_energy_eV_per_atom": -1.8, "structure_is_from": "the Materials Project"}], "energy_above_that_mixture_meV_per_atom": 48}, "structure": {"cell": {"a": 6.982, "b": 7.475, "c": 8.839, "alpha": 104.84, "beta": 104, "gamma": 93.57}, "sites": [["Rb", "2i", 0.1812, 0.1786, 0.3573], ["Na", "2i", 0.2165, 0.382, 0.8937], ["Cu", "2i", 0.3404, 0.7066, 0.2396], ["Br", "2i", 0.1109, 0.7784, 0.0183], ["Br", "2i", 0.1134, 0.6487, 0.388], ["Br", "2i", 0.3869, 0.0669, 0.721], ["Br", "2i", 0.4996, 0.5683, 0.7764]], "relaxed_in": "r²SCAN+U+rVV10 (U = 3 eV on Cu)", "before_relaxation": {"source": "a calculated one from the Alexandria database", "space_group": "P2_1/m", "cell": {"a": 7.324, "b": 6.944, "c": 9.337, "beta": 107.34}, "sites": [["Rb", "2e", 0.2329, 0.25, 0.4345], ["Na", "2e", 0.2493, 0.25, 0.937], ["Cu", "2e", 0.7168, 0.25, 0.8222], ["Br", "2e", 0.9122, 0.25, 0.6501], ["Br", "2e", 0.9329, 0.25, 0.0724], ["Br", "4f", 0.4878, 0.5069, 0.7754]]}}, "notes_on_the_results": {"notes": ["The crystal's relaxation began in space group P2_1/m with 14 atoms in the primitive cell, and didn't keep that symmetry.", "Through its 6 Br, Na shares edges with 2 Na and 3 Cu. Through its 4 Br, Cu shares edges with 3 Na. That count leaves out Rb.", "Against the structure on which the magnetic orders were first compared, the lowest one's relaxation strains the crystal by up to 16.9% and shifts atoms by up to 0.99 Å.", "Occupations of the d shells' natural orbitals, out of 1 for each spin, with U = 3 eV on Cu: Cu, majority 1.00 × 4, 0.99 and minority 1.00 × 4, 0.56.", "The electrons with a U may settle in several states, and this is the lowest that a search found in this cell. The orbitals with a U have less symmetry than the starting structure, and the atoms were free to follow.", "The band gap is indirect, from Γ to a point near k = (−0.17, 0.38, 0.32). The least direct gap lies at a point near k = (−0.02, 0.16, 0.25). Here k is in the reciprocal axes of the conventional cell."]}, "run_times": {"relaxation_and_ground_state": ["The learned potential PET-MAD, first guess at the structure, which DFT may not use (14 atoms): 14 s on 4 vCPUs (AMD EPYC).", "r²SCAN+U+rVV10 single point, 3 runs (14 atoms): from 11 s (54 k-points, light settings) to 40 s (24 k-points, spin-polarised) on 4 vCPUs (Intel Xeon), summing to 80 s.", "r²SCAN+U+rVV10 single point, 61 runs: from 7 s (14 atoms, 54 k-points, spin-polarised, light settings) to 2.3 min (28 atoms, 60 k-points, spin-polarised) on 16 vCPUs, summing to 31 min.", "r²SCAN+U+rVV10 search for the lowest filling of the orbitals, 2 runs (14 atoms, 8 k-points, spin-polarised, light settings): 38 to 42 s each on 4 vCPUs (Intel Xeon).", "r²SCAN+U+rVV10 search for the lowest filling of the orbitals (28 atoms, 4 k-points, spin-polarised, light settings): 39 s on 16 vCPUs (Intel Xeon).", "r²SCAN+U+rVV10 relaxation, 7 runs (spin-polarised): from 23 s (14 atoms, 48 k-points, 6 steps) to 6.5 min (28 atoms, 30 k-points, 34 steps) on 16 vCPUs (Intel Xeon), summing to 13 min.", "r²SCAN+U+rVV10 single point, 7 runs (spin-polarised, light settings): from 54 s (14 atoms, 60 k-points) to 2.4 min (28 atoms, 36 k-points) on 16 vCPUs (Intel Xeon), summing to 10 min.", "r²SCAN+U+rVV10 single point with band energies, 2 runs (14 atoms, 120 k-points, spin-polarised): 55 s (bands at 44 k-points) and 1.7 min (bands at 190 k-points) on 16 vCPUs (Intel Xeon).", "Together these used 15 vCPU-hours."]}}